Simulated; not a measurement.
{"formula": "CuCrF6", "space_group": "R-3", "property": "relaxed structure and formation energy", "method": {"name": "r²SCAN+U (U = 1 eV on Cr)", "program": "dft", "known_error": "On oxides and halides with a U in our tests, it missed measured formation enthalpies by 0.03 eV per atom and volumes by 1% on average. Its competing phases and elements may have used any of our builds. Put on one zero, their energies agreed within 0.13 meV per atom in nine of ten, but about one magnetic run in fifty ended in another state."}, "notes": ["A learned potential took the relaxation's first steps, and DFT finished it. No distortion of lower symmetry was looked for, except any that an order of spins or orbitals brings, so the crystal may be unstable against one.", "The hull is built from a list of measured and predicted phases of these elements, in the same method. Most of those were relaxed by a learned potential and then loosely by DFT, which in a few left the potential's cell as it was.", "The energies of the metals with a U, and of O₂, F₂ and Cl₂, each have a shift that is fitted to measured formation enthalpies.", "In our tests on fluorides of Cr and Co, the method favoured the metal's higher valence by about 0.2 eV per metal atom, which bears on the energy above the hull.", "The formation energy is relative to fcc Cu, Cr's fitted energy and F₂'s fitted energy.", "r²SCAN+U can choose the wrong magnetic order, or give one to a crystal that really has none."], "caution": "Some of these results are doubtful; see the notes after them.", "structure": {"cell": {"a": 4.824, "c": 13.17}, "sites": [["Cu", "3a", 0, 0, 0], ["Cr", "3b", 0, 0, 0.5], ["F", "18f", 0.0034, 0.3616, 0.2492]], "relaxed_in": "r²SCAN+U (U = 1 eV on Cr)", "before_relaxation": {"source": "a calculated one, made by putting other elements into a structure from the Materials Project or the Crystallography Open Database and relaxing it with the learned potential PET-OMat", "space_group": "R-3", "cell": {"a": 5.003, "c": 13.352}, "sites": [["Cu", "3a", 0, 0, 0], ["Cr", "3b", 0, 0, 0.5], ["F", "18f", 0.0056, 0.3725, 0.2489]]}}, "values": {"formation_energy_eV_per_atom": -2.379, "energy_above_hull_meV_per_atom": 0, "band_gap_eV": 0.64, "gap_is_direct": false, "least_direct_gap_eV": 0.65, "density_g_per_cm3": 4.31, "volume_Å3_per_atom": 11.06, "magnetic_order": "ferrimagnetic", "kind_of_order_is_decided_in_this_method": true, "net_moment_μB_per_formula_unit": 1.0, "dimensions_of_bonding": 3, "is_polar": false, "nearest_neighbours_Å": {"Cr–F": 1.88, "Cu–F": 1.91}, "neighbours": {"Cu": "6 F at 1.91 Å [CuF₆ octahedron]", "Cr": "6 F at 1.88 Å [CrF₆ octahedron]", "F": "1 Cr at 1.88 Å and 1 Cu at 1.91 Å (Cr–F–Cu 138°)"}, "shortest_distances_of_other_pairs_Å": {"Cu–Cr": 3.55}, "lowest_mixture_of_other_formulas": [{"formula": "CrF3", "space_group": "R-3c", "share_of_atoms": 0.5, "formation_energy_eV_per_atom": -3.044, "structure_is_from": "the Materials Project"}, {"formula": "CuF3", "space_group": "R-3c", "share_of_atoms": 0.5, "formation_energy_eV_per_atom": -1.678, "structure_is_from": "our own calculations"}], "energy_above_that_mixture_meV_per_atom": -18}, "notes_on_the_results": {"notes": ["Through its 6 F, Cu shares corners with 6 Cr. Through its 6 F, Cr shares corners with 6 Cu.", "No other structure of this formula was found to lie lower.", "Occupations of the d shells' natural orbitals, out of 1 for each spin, with U = 1 eV on Cr: Cr, majority 0.96, 0.88 × 2, 0.26 × 2 and minority 0.22 × 2, 0.10 × 3.", "The band gap is indirect, from the zone-boundary point k = (0.5, 0, 0.5) to a point near k = (0.15, 0.21, 0.92). Both edges of the gap belong to the majority spin. The least direct gap within one spin lies at the zone-boundary point k = (0.5, 0, 0.5). Here k is in the reciprocal axes of the conventional cell.", "The crystal has moments on Cu, which has no U, and in our tests on such compounds the gap in r²SCAN+U was typically a third of HSE06's."]}, "run_times": {"relaxation_and_ground_state": ["r²SCAN+U single point, 11 runs (8 atoms): from 7 s (7×7×7 k-mesh, light settings) to 19 s (448 k-points, spin-polarised) on 4 vCPUs (AMD EPYC), summing to 2.3 min.", "r²SCAN+U single point, 10 runs (spin-polarised): from 8 s (16 atoms, 196 k-points, light settings) to 35 s (32 atoms, 100 k-points, light settings) on 16 vCPUs (AMD EPYC), summing to 3.5 min.", "r²SCAN+U search for the lowest filling of the orbitals (8 atoms, 3×3×3 k-mesh, spin-polarised, light settings): 15 s on 4 vCPUs (AMD EPYC).", "r²SCAN+U relaxation, 4 runs: from 10 s (8 atoms, 6×6×6 k-mesh, spin-polarised, 7 steps) to 24 s (32 atoms, 48 k-points, spin-polarised, 6 steps) on 16 vCPUs (AMD EPYC), summing to 61 s.", "r²SCAN+U single point with band energies, 2 runs (8 atoms, 448 k-points, spin-polarised): 8 s (bands at 54 k-points) and 13 s (bands at 248 k-points) on 16 vCPUs (AMD EPYC).", "Together these used 88 vCPU-minutes."]}}